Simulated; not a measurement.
{"formula": "C18H9Cl2F3N4O", "space_group": "P2_1", "property": "electric field gradients and quadrupole couplings", "method": {"name": "r²SCAN+rVV10", "program": "dft", "known_error": "In our tests on 74 crystals, 83 quadrupole couplings of various elements lay typically 10% from the measured ones, and within 25% four times in five, though small ones can be far off."}, "notes": ["The gradients are for atoms at rest. Vzz is the tensor's principal value of largest size. A coupling is the size of eQVzz/h, for the isotope's tabulated quadrupole moment Q (Stone, IAEA, INDC(NDS)-0833, 2021). A site's number counts its element's sites in the structure's order.", "Our tests had no ²H, and no ¹⁴N in a molecule. Where water or a CH₃, NH₃ or NH₄ group turns, a measured coupling is an average, and can be far smaller.", "The remaining notes are on the crystal's structure and ground state.", "In a crystal of molecules, the gap in r²SCAN+rVV10 was typically 35 to 45% narrower than by G₀W₀ in our tests."], "caution": "Some of these results are doubtful; see the notes after them.", "structure": {"cell": {"a": 7.38, "b": 9.113, "c": 12.591, "beta": 97.45}, "sites": [["C", "2a", 0.0036, 0.0082, 0.062], ["C", "2a", 0.0451, 0.353, 0.2927], ["C", "2a", 0.0271, 0.7293, 0.6648], ["C", "2a", 0.0553, 0.9339, 0.7893], ["C", "2a", 0.1378, 0.1176, 0.0802], ["C", "2a", 0.1667, 0.5167, 0.0036], ["C", "2a", 0.2036, 0.6837, 0.7038], ["C", "2a", 0.212, 0.7614, 0.3292], ["C", "2a", 0.2278, 0.8867, 0.8308], ["C", "2a", 0.2741, 0.0536, 0.1512], ["C", "2a", 0.3002, 0.8095, 0.2431], ["C", "2a", 0.3052, 0.7614, 0.7894], ["C", "2a", 0.2932, 0.6586, 0.4012], ["C", "2a", 0.4443, 0, 0.5301], ["C", "2a", 0.4434, 0.1516, 0.695], ["C", "2a", 0.4723, 0.7521, 0.2318], ["C", "2a", 0.4654, 0.6055, 0.3884], ["C", "2a", 0.4831, 0.7141, 0.8349], ["H", "2a", -0.002, 0.0324, 0.8197], ["H", "2a", 0.0501, 0.1676, 0.3993], ["H", "2a", 0.1322, 0.2271, 0.048], ["H", "2a", 0.1823, 0.3875, 0.324], ["H", "2a", 0.2253, 0.6235, 0.4681], ["H", "2a", 0.3084, 0.9467, 0.895], ["H", "2a", 0.31, 0.1091, 0.705], ["H", "2a", 0.3993, 0.5512, 0.6986], ["H", "2a", 0.4506, 0.2769, 0.0972], ["O", "2a", 0.2747, 0.5681, 0.6586], ["N", "2a", 0.0501, 0.8835, 0.1156], ["N", "2a", 0.2144, 0.9137, 0.1699], ["N", "2a", 0.3057, 0.522, 0.0578], ["N", "2a", 0.4395, 0.0996, 0.2011], ["Cl", "2a", 0.0051, 0.8347, 0.3498], ["Cl", "2a", 0.4171, 0.3025, 0.8742], ["F", "2a", 0.3023, 0.9305, 0.564], ["F", "2a", 0.3791, 0.0687, 0.4377], ["F", "2a", 0.4378, 0.3969, 0.4953]], "relaxed_in": "r²SCAN+rVV10", "starting_structure": "a measured one from the Crystallography Open Database"}, "values": {"sites": {"C1": {"Vzz_1e21_V_per_m2": -1.03, "asymmetry": 0.62}, "C2": {"Vzz_1e21_V_per_m2": 3.57, "asymmetry": 0.06}, "C3": {"Vzz_1e21_V_per_m2": 2.1, "asymmetry": 0.29}, "C4": {"Vzz_1e21_V_per_m2": 2.37, "asymmetry": 0.1}, "C5": {"Vzz_1e21_V_per_m2": 1.17, "asymmetry": 0.8}, "C6": {"Vzz_1e21_V_per_m2": -3.5, "asymmetry": 0.03}, "C7": {"Vzz_1e21_V_per_m2": -3.55, "asymmetry": 0.31}, "C8": {"Vzz_1e21_V_per_m2": -2.98, "asymmetry": 0.51}, "C9": {"Vzz_1e21_V_per_m2": 3.27, "asymmetry": 0.25}, "C10": {"Vzz_1e21_V_per_m2": -1.64, "asymmetry": 0.61}, "C11": {"Vzz_1e21_V_per_m2": 1.97, "asymmetry": 0.9}, "C12": {"Vzz_1e21_V_per_m2": 1.54, "asymmetry": 0.48}, "C13": {"Vzz_1e21_V_per_m2": 2.47, "asymmetry": 0.31}, "C14": {"Vzz_1e21_V_per_m2": -3.98, "asymmetry": 0.01}, "C15": {"Vzz_1e21_V_per_m2": 2.59, "asymmetry": 0.34}, "C16": {"Vzz_1e21_V_per_m2": -3.07, "asymmetry": 0.56}, "C17": {"Vzz_1e21_V_per_m2": -1.86, "asymmetry": 0.96}, "C18": {"Vzz_1e21_V_per_m2": 3.9, "asymmetry": 0.37}, "H1": {"Vzz_1e21_V_per_m2": 2.89, "asymmetry": 0.07, "isotope": "2H", "quadrupole_coupling_size_MHz": 0.2, "highest_NQR_line_MHz": 0.153}, "H2": {"Vzz_1e21_V_per_m2": 2.9, "asymmetry": 0.07, "isotope": "2H", "quadrupole_coupling_size_MHz": 0.2, "highest_NQR_line_MHz": 0.154}, "H3": {"Vzz_1e21_V_per_m2": 3.01, "asymmetry": 0.07, "isotope": "2H", "quadrupole_coupling_size_MHz": 0.208, "highest_NQR_line_MHz": 0.16}, "H4": {"Vzz_1e21_V_per_m2": 2.89, "asymmetry": 0.05, "isotope": "2H", "quadrupole_coupling_size_MHz": 0.2, "highest_NQR_line_MHz": 0.152}, "H5": {"Vzz_1e21_V_per_m2": 2.79, "asymmetry": 0.08, "isotope": "2H", "quadrupole_coupling_size_MHz": 0.193, "highest_NQR_line_MHz": 0.148}, "H6": {"Vzz_1e21_V_per_m2": 2.8, "asymmetry": 0.07, "isotope": "2H", "quadrupole_coupling_size_MHz": 0.194, "highest_NQR_line_MHz": 0.148}, "H7": {"Vzz_1e21_V_per_m2": 2.83, "asymmetry": 0.08, "isotope": "2H", "quadrupole_coupling_size_MHz": 0.196, "highest_NQR_line_MHz": 0.15}, "H8": {"Vzz_1e21_V_per_m2": 2.59, "asymmetry": 0.21, "isotope": "2H", "quadrupole_coupling_size_MHz": 0.179, "highest_NQR_line_MHz": 0.144}, "H9": {"Vzz_1e21_V_per_m2": 2.65, "asymmetry": 0.08, "isotope": "2H", "quadrupole_coupling_size_MHz": 0.183, "highest_NQR_line_MHz": 0.141}, "O": {"Vzz_1e21_V_per_m2": 13.5, "asymmetry": 0.48, "isotope": "17O", "quadrupole_coupling_size_MHz": 8.36, "highest_NQR_line_MHz": 2.41}, "N1": {"Vzz_1e21_V_per_m2": -8.53, "asymmetry": 0.86, "isotope": "14N", "quadrupole_coupling_size_MHz": 4.21, "highest_NQR_line_MHz": 4.06}, "N2": {"Vzz_1e21_V_per_m2": -7.47, "asymmetry": 0.32, "isotope": "14N", "quadrupole_coupling_size_MHz": 3.69, "highest_NQR_line_MHz": 3.07}, "N3": {"Vzz_1e21_V_per_m2": -8.25, "asymmetry": 0.24, "isotope": "14N", "quadrupole_coupling_size_MHz": 4.08, "highest_NQR_line_MHz": 3.31}, "N4": {"Vzz_1e21_V_per_m2": -7.58, "asymmetry": 0.26, "isotope": "14N", "quadrupole_coupling_size_MHz": 3.74, "highest_NQR_line_MHz": 3.05}, "Cl1": {"Vzz_1e21_V_per_m2": 37.4, "asymmetry": 0.18, "Vzz_axis": "towards a neighbouring C", "isotope": "35Cl", "quadrupole_coupling_size_MHz": 73.9, "highest_NQR_line_MHz": 37.1}, "Cl2": {"Vzz_1e21_V_per_m2": 37.0, "asymmetry": 0.13, "Vzz_axis": "towards a neighbouring C", "isotope": "35Cl", "quadrupole_coupling_size_MHz": 73.2, "highest_NQR_line_MHz": 36.7}, "F1": {"Vzz_1e21_V_per_m2": 27.3, "asymmetry": 0.05}, "F2": {"Vzz_1e21_V_per_m2": 27.3, "asymmetry": 0.04}, "F3": {"Vzz_1e21_V_per_m2": 27.4, "asymmetry": 0.04}}}, "ground_state": {"method": "r²SCAN+rVV10", "program": "dft", "energy_above_hull_meV_per_atom": 335, "magnetic_order": "none"}, "notes_on_the_results": {"notes": ["By Löwdin's projections, Cl1's p orbital along the axis of Vzz holds 1.23 electrons, and the two across it 1.93 each on average; Cl2's p orbital along the axis of Vzz holds 1.25 electrons, and the two across it 1.93 each on average. These counts move charge from anions to cations, so they compare only between sites with like neighbours, and to about 0.03 electron. In our tests such counts followed large changes of a gradient, but not always those of about 10%.", "Where the asymmetry is near 1, Vzz's sign and axis say little.", "The remaining notes are on the crystal's structure and ground state.", "The crystal's relaxation moved far from the starting structure.", "Its volume ends 7% smaller than in the measured structure from which it began. The calculation leaves out thermal and zero-point expansion."]}, "run_times": {"this_property": ["r²SCAN+rVV10 single point with electric field gradients (74 atoms, 48 k-points): 43 s on 16 vCPUs (AMD EPYC).", "r²SCAN+rVV10 single point (74 atoms, 48 k-points): 1.7 min on 16 vCPUs (Intel Xeon).", "Together these used 38 vCPU-minutes."]}}